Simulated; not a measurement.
{"formula": "BaSr3Np2N6", "space_group": "C2/m", "property": "band gap", "method": {"name": "HSE06, without phonons or spin–orbit coupling", "program": "dft", "known_error": "We have no test on such magnets, and in our tests on four magnetic dioxides of actinides HSE06 missed the measured gap by 0.3 eV on average."}, "notes": ["Spin–orbit coupling, which is left out, splits the 5f bands of neptunium, and may change this gap markedly.", "Coordinates of k are in the reciprocal axes of the conventional cell.", "The remaining notes are on the crystal's structure and ground state.", "A partly filled 5f shell has several states in r²SCAN, and a calculation can end in one that is up to 0.1 eV per atom above the lowest, with another gap and another ranking of the magnetic orders.", "The ground state's moments on neptunium are the spins alone, without the orbital moments that spin–orbit coupling brings. The real moments on neptunium, and their order, may be quite different, or they may vanish.", "r²SCAN puts the filled 5f levels of neptunium too high and the empty ones too low, so the real gap may be much wider than r²SCAN's.", "r²SCAN can choose the wrong magnetic order, or give one to a crystal that really has none."], "caution": "Some of these results are doubtful; see the notes after them.", "values": {"band_gap_eV": 1.59, "gap_type": "direct", "valence_top_at": "zone-boundary point k = (1, 0, 0)", "conduction_bottom_at": "zone-boundary point k = (1, 0, 0)", "least_direct_gap_eV": 1.59, "band_gap_with_spin_orbit_eV": null}, "structure": {"cell": {"a": 15.796, "b": 3.72, "c": 7.459, "beta": 102.51}, "sites": [["Ba", "2a", 0, 0, 0], ["Sr", "2c", 0, 0, 0.5], ["Sr", "4i", 0.3302, 0, 0.1585], ["Np", "4i", 0.3269, 0, 0.6645], ["N", "4i", 0.1735, 0, 0.1304], ["N", "4i", 0.1912, 0, 0.5912], ["N", "4i", 0.4581, 0, 0.7092]], "relaxed_in": "r²SCAN", "starting_structure": "a calculated one from the Alexandria database"}, "ground_state": {"method": "r²SCAN", "program": "dft", "energy_above_hull_meV_per_atom": 47, "band_gap_eV": 0.57, "band_gap_with_spin_orbit_eV": 0.48, "magnetic_order": "antiferromagnetic", "kind_of_order_is_decided_in_this_method": false}, "notes_on_the_results": {"notes": ["HSE06's state is the lower of two that were found with the d or f orbitals filled differently, by 4 meV per atom.", "HSE06 with spin–orbit coupling isn't set up here for magnets. The change that the coupling makes in r²SCAN would leave a gap of 1.50 eV, but what it does to this partly filled shell there needn't hold in HSE06.", "The remaining notes are on the crystal's structure and ground state.", "A run with spin–orbit coupling can settle in several states, so it was started both afresh and from the saved density of a run without the coupling. The start from the density gives the values with the coupling, since it ended 88 meV per Np atom below the fresh start, which had a gap of 0.37 eV. These starts can't rule out a still lower state. Each run that read the density was on the DFT code, and its time includes a repeat of the run that saved it.", "The magnetic order is undecided, since the states that were compared may fill their orbitals differently."]}, "run_times": {"this_property": ["HSE06 single point with band energies, 2 runs (12 atoms, 36 k-points, bands at 3 k-points, spin-polarised): 3.8 to 4.8 min each on 16 vCPUs (Intel Xeon).", "PBEsol+U single point, 2 runs (12 atoms, 15 k-points, spin-polarised): 23 to 43 s each on 4 vCPUs (Intel Xeon).", "PBEsol+U search for the lowest filling of the orbitals (12 atoms, 15 k-points, spin-polarised, light settings): 59 s on 4 vCPUs (Intel Xeon).", "Together these used 2.4 vCPU-hours."]}}